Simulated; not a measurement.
{"formula": "TiO2", "space_group": "Pbcn", "property": "relaxed structure and formation energy", "method": {"name": "r²SCAN", "program": "dft", "known_error": "On oxides and halides in our tests, it missed measured formation enthalpies by 0.07 eV per atom and volumes by 1% on average. Its competing phases and elements may have used any of our builds. Put on one zero, their energies agreed within 0.13 meV per atom in nine of ten, but about one magnetic run in fifty ended in another state."}, "notes": ["A learned potential took the relaxation's first steps, and DFT finished it. No distortion of lower symmetry was looked for, except any that an order of spins or orbitals brings, so the crystal may be unstable against one.", "The hull is built from a list of measured and predicted phases of these elements, in the same method. Most of those were relaxed by a learned potential and then loosely by DFT, which in a few left the potential's cell as it was.", "In our tests the cohesive energies of 22 transition metals missed by 0.4 eV per atom on average, and a compound carries its elements' errors in proportion.", "The formation energy is relative to ω-Ti (lower in r²SCAN than its usual form) and O₂ molecules.", "A real form can lie above another if it is made at high pressure or temperature. DFT can also misrank two forms, as r²SCAN puts rutile above anatase, and hcp Co above bcc.", "In a wide-gap oxide of Ti, V, Nb, Ta, Mo or W, the gap in r²SCAN is typically 0 to 15% below the measured edge of absorption, by our tests."], "values": {"formation_energy_eV_per_atom": -3.319, "energy_above_hull_meV_per_atom": 8, "cohesive_energy_eV_per_atom": 6.77, "band_gap_eV": 3.05, "gap_is_direct": false, "least_direct_gap_eV": 3.08, "density_g_per_cm3": 4.33, "volume_Å3_per_atom": 10.22, "magnetic_order": "none", "dimensions_of_bonding": 3, "is_polar": false, "nearest_neighbours_Å": {"Ti–O": 1.87}, "neighbours": {"Ti": "6 O (2 at 1.87, 2 at 1.95 and 2 at 2.10 Å) [TiO₆ octahedron, uneven bonds, angles 79 to 105°]", "O": "3 Ti (1 at 1.87, 1 at 1.95 and 1 at 2.10 Å)"}, "shortest_distances_of_other_pairs_Å": {"Ti–Ti": 3.12}, "lowest_mixture_of_other_formulas": [{"formula": "Ti9O17", "space_group": "P-1", "share_of_atoms": 0.963, "formation_energy_eV_per_atom": -3.296, "structure_is_from": "the Materials Project"}, {"formula": "O2", "space_group": "C2/m", "share_of_atoms": 0.037, "formation_energy_eV_per_atom": -0.028, "structure_is_from": "the Materials Project"}], "energy_above_that_mixture_meV_per_atom": -143}, "measured": ["Measured at an unlisted temperature: a = 4.532 Å, b = 5.502 Å and c = 4.906 Å (Grey et al., Materials Research Bulletin 23, 743, 1988; COD 1530026). The relaxed volume is 0.2% larger. In the measured cell, the relaxed fractional coordinates put every atom within 0.03 Å of its measured place.", "The measured optical gap is about 3.18 eV, taken as an indirect gap, at an unstated temperature, by EELS and diffuse reflectance, on a nanocrystalline powder, taken here to be of the form with space group Pbcn (Gordeeva et al., Journal of Solid State Chemistry, 2023).", "The measured bulk modulus is 206 GPa, by quasi-hydrostatic compression (Hamane et al., 2009).", "The measured standard entropy is 15.83 J/(K·mol of atoms), at standard temperature, from the measured heat capacity (Yong et al., Physics of the Earth and Planetary Interiors, 2014).", "Measured on TiO2 (phase not stated): cohesive energy 6.62 eV per atom.", "Measured on TiO2 (phase not stated): cohesive energy 6.47 eV per atom.", "Measured on TiO2 (phase not stated): cohesive energy 435 kcal/mol.", "Measured: density 4.39 g/cm³ (srilankite).", "Measured: density 4350 kg/m³ (α-PbO2 type, orthorhombic, theoretical (X-ray) density).", "Measured: density 4.33 g/cm³ (columbite TiO2-II).", "Measured on TiO2 (phase not stated): formation enthalpy -939.7 kJ/mol (298.15 K).", "Measured on TiO2 (rutile, P42/mnm): formation enthalpy -912.7 kJ/mol, or -3.153 eV/atom (298 K).", "Measured on TiO2 (anatase, I41/amd): smallest direct gap 3.5 eV.", "Measured on TiO2 (P42/mnm): volume 10.38 Å³/atom (diffraction).", "Measured on TiO2 (P42/mnm): volume 10.39 Å³/atom (300 K, diffraction)."], "structure": {"cell": {"a": 4.545, "b": 5.513, "c": 4.894}, "sites": [["Ti", "4c", 0, 0.1757, 0.25], ["O", "8d", 0.2289, 0.1182, 0.5808]], "relaxed_in": "r²SCAN", "before_relaxation": {"source": "a measured one from the Crystallography Open Database", "space_group": "Pbcn", "cell": {"a": 4.532, "b": 5.502, "c": 4.906}, "sites": [["Ti", "4c", 0, 0.1704, 0.25], ["O", "8d", 0.2284, 0.1186, 0.5858]]}}, "notes_on_the_results": {"notes": ["Through its 6 O, Ti shares edges with 2 Ti, and corners with 8 Ti (Ti–O–Ti 128°).", "The crystal lies 8 meV per atom above another structure of this formula, a measured one (COD 7206075) in space group I4_1/amd. That structure has a formation energy of −3.326 eV per atom and 11.4 Å³ per atom, and is listed with 6 atoms in its primitive cell. On its own mesh of k-points, that structure's gap is 2.5 eV in r²SCAN.", "Another structure of this formula, a measured one (COD 9001681) in space group P4_2/mnm, lies 7 meV per atom above the crystal.", "The relaxed crystal is itself among the listed phases, one from the Materials Project, and the Materials Project or the COD lists a sample in its space group.", "This formula's usual form at room temperature is the measured one in space group P4_2/mnm, though that isn't the lowest in this calculation.", "No moments survive from a start with parallel spins.", "The band gap is indirect, from Γ to the zone-boundary point k = (0, 0, 0.5). The least direct gap lies at Γ. Here k is in the reciprocal axes of the conventional cell."]}, "run_times": {"relaxation_and_ground_state": ["The learned potential PET-MAD, first guess at the structure, which DFT may not use (12 atoms): 12 s on 4 vCPUs (AMD EPYC).", "r²SCAN single point, 2 runs (12 atoms): 9 s (72 k-points, spin-polarised) and 11 s (300 k-points) on 4 vCPUs (Intel Xeon).", "r²SCAN relaxation (12 atoms, 72 k-points, 5 steps): 14 s on 4 vCPUs (AMD EPYC 7R43).", "r²SCAN single point with band energies (12 atoms, 72 k-points, bands at 115 k-points): 5 s on 16 vCPUs (AMD EPYC).", "r²SCAN single point with band energies (12 atoms, 72 k-points, bands at 18 k-points): 3 s on 4 vCPUs (AMD EPYC 9R45).", "Together these used 4.6 vCPU-minutes."]}}